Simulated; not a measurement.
{"formula": "K2Pu2O7", "space_group": "P2_1/m", "property": "electric field gradients and quadrupole couplings", "method": {"name": "r²SCAN+U (U = 1 eV on Pu)", "program": "dft", "known_error": "In our tests on 74 crystals, none a known magnet or with a U, 83 quadrupole couplings lay typically 10% from the measured ones, but small ones can be far off, and in four salts with nearly degenerate d orbitals Fe's Mössbauer splittings were mostly 1.6 to 3 times too large."}, "notes": ["The gradients are for atoms at rest. Vzz is the tensor's principal value of largest size. A coupling is the size of eQVzz/h, for the isotope's tabulated quadrupole moment Q (Stone, IAEA, INDC(NDS)-0833, 2021). A site's number counts its element's sites in the structure's order.", "Spin–orbit coupling is left out, which can move the gradients at and beside Pu. In our tests it moved some heavy elements' by next to nothing, and Bi's in Bi₂Se₃ by over half.", "The gradients are those of the magnetic state, whose order, uneven filling of the orbitals or slight distortion can give a site a gradient or an asymmetry that the structure's symmetry forbids. Where it makes a site's atoms differ, the largest is given. An NQR line leaves out the hyperfine field of that order, which would split it.", "The remaining notes are on the crystal's structure and ground state.", "r²SCAN+U can choose the wrong magnetic order, or give one to a crystal that really has none."], "caution": "Some of these results are doubtful; see the notes after them.", "structure": {"cell": {"a": 6.869, "b": 7.894, "c": 6.911, "beta": 110.01}, "sites": [["K", "2a", 0, 0, 0], ["K", "2e", 0.0052, 0.25, 0.4639], ["Pu", "2d", 0.5, 0, 0.5], ["Pu", "2e", 0.4835, 0.25, 0.9585], ["O", "2e", 0.2039, 0.25, 0.8692], ["O", "2e", 0.4422, 0.25, 0.6036], ["O", "2e", 0.7636, 0.25, 0.0509], ["O", "4f", 0.2181, 0.5292, 0.4049], ["O", "4f", 0.4816, 0.0467, 0.1793]], "relaxed_in": "r²SCAN+U (U = 1 eV on Pu)", "starting_structure": "a guess, made by putting other elements into another crystal's structure, and relaxing or resizing it with learned potentials"}, "values": {"sites": {"K1": {"Vzz_1e21_V_per_m2": -1.88, "asymmetry": 0.91, "Vzz_axis": "at 47° to its shortest bond (to O)", "isotope": "39K", "quadrupole_coupling_size_MHz": 2.74, "highest_NQR_line_MHz": 1.55}, "K2": {"Vzz_1e21_V_per_m2": -0.96, "asymmetry": 0.38, "Vzz_axis": "towards a neighbouring O", "isotope": "39K", "quadrupole_coupling_size_MHz": 1.39, "highest_NQR_line_MHz": 0.713}, "Pu1": {"Vzz_1e21_V_per_m2": null}, "Pu2": {"Vzz_1e21_V_per_m2": null}, "O1": {"Vzz_1e21_V_per_m2": 4.87, "asymmetry": 0.08, "isotope": "17O", "quadrupole_coupling_size_MHz": 3.01, "highest_NQR_line_MHz": 0.902}, "O2": {"Vzz_1e21_V_per_m2": -5.77, "asymmetry": 0.1, "isotope": "17O", "quadrupole_coupling_size_MHz": 3.57, "highest_NQR_line_MHz": 1.07}, "O3": {"Vzz_1e21_V_per_m2": 4.98, "asymmetry": 0.03, "isotope": "17O", "quadrupole_coupling_size_MHz": 3.08, "highest_NQR_line_MHz": 0.924}, "O4": {"Vzz_1e21_V_per_m2": 5.04, "asymmetry": 0.3, "isotope": "17O", "quadrupole_coupling_size_MHz": 3.12, "highest_NQR_line_MHz": 0.919}, "O5": {"Vzz_1e21_V_per_m2": -4.95, "asymmetry": 0.25, "isotope": "17O", "quadrupole_coupling_size_MHz": 3.07, "highest_NQR_line_MHz": 0.909}}}, "ground_state": {"method": "r²SCAN+U", "program": "dft", "energy_above_hull_meV_per_atom": 14, "magnetic_order": "ferromagnetic", "kind_of_order_is_decided_in_this_method": false}, "notes_on_the_results": {"notes": ["In 10²¹ V/m², Vzz comes out as −101 (asymmetry 0.96) at Pu1 and +106 (asymmetry 0.13) at Pu2. That isn't given as a value, since the f shell may be partly filled, and this calculation can't be relied on for which of its orbitals are filled.", "Where the asymmetry is near 1, Vzz's sign and axis say little.", "The remaining notes are on the crystal's structure and ground state.", "The crystal's relaxation began in space group P2_1 with 22 atoms in the primitive cell, and ended within 0.03 Å of the higher symmetry of space group P2_1/m.", "Started from a learned potential's guess instead, DFT relaxes the crystal into another form, with space group P2_1/m and 16.27 Å³ per atom, which is 16 meV per atom lower.", "The crystal lies 14 meV per atom above another structure of this formula, one built by analogy with a form of K₂U₂O₇, in space group P-1.", "The ground state's moments on plutonium are the spins alone, without the orbital moments that spin–orbit coupling brings. The real moments on plutonium, and their order, may be quite different, or they may vanish.", "The magnetic order is undecided, since the lowest states are too close to rank with confidence.", "The electrons with a U may settle in several states, and this is the lowest that a search found in this cell."]}, "run_times": {"this_property": ["r²SCAN+U single point with electric field gradients (22 atoms, 120 k-points, spin-polarised): 4.0 min on 16 vCPUs (Intel Xeon)."]}}